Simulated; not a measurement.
{"property": "adsorption energy", "adsorbate": "ZrCp(NMe2)3", "adsorbate_name": "(cyclopentadienyl)tris(dimethylamido)zirconium", "adsorbate_formula": "C11H23N3Zr", "surface": "α-quartz SiO₂(0001) with 9.7 geminal silanols per nm²", "series": ["Adsorption of compounds of Zr on α-quartz SiO₂(0001) with 9.7 geminal silanols per nm², changing the ligands", "Adsorption of ZrCp(NMe2)3 on hydroxylated SiO₂, changing its form and face"], "definition": "The energy of the slab with one adsorbate, less those of the relaxed clean slab and the free adsorbate, so that a negative one means binding. It has no zero-point, thermal or spin–orbit term.", "method": "Plane-wave PAW DFT, with a dipole correction and Gaussian smearing of 0.01 eV, extrapolated to none. r²SCAN+rVV10 relaxed the slabs at a cutoff of 570 eV with the Γ point. rev-vdW-DF2, RPBE-D3, HSE06-D3 and ωB97M-V are self-consistent single points on those structures, at 510 eV (570 for ωB97M-V). D3 is the dftd3 library's, with zero damping for RPBE and Becke–Johnson damping for HSE06. The free adsorbate is in a box, at Γ, relaxed from a conformer that the learned potential OrbMol chose. The DFT code's cutoffs are the middle of a smooth edge, and its single points have its search for lower electronic states. The slab's runs have no spin, and that with the adsorbate was tested for a magnetic state.", "slab": "The slab was cut from the bulk crystal, with five planes of Si. Its lowest layers are held at the bulk's places, and their cut bonds are capped with OH. Its top was annealed with the learned potential PET-MAD-S 1.6, and r²SCAN+rVV10 then chose among several forms. Its cell has 35 Si, 84 O and 28 H, and one adsorbate on one side, which is 0.70 per nm².", "search": "The learned potential PET-MAD with D3 and another learned potential proposed poses from 240 starts and 48 further moves. DFT took a few steps in 14 trials, and went on to relax 4. The search was for the whole molecule, and didn't look for its reactions, whose products may lie much lower. A further search with PET-MAD, from 80 more starts, let the molecule's ligands slip on its metal, and DFT's trials include its best whole poses. Starts were put in contact, so a barrier may lie between the gas and a structure here.", "known_errors": "Against 14 measured energies of small molecules on hydroxylated silica, r²SCAN+rVV10 failed our check. It missed them by 0.51 eV on average (95% of their mean), mostly binding too strongly, and changes between like cases by 0.30 eV (326%). The other methods' errors in the energies were 83% in rev-vdW-DF2, 78% in RPBE-D3, 101% in HSE06-D3 and 93% in ωB97M-V. All but one of those cases set a powder against the best site of a small patch of glass, which has deep hollows and strained Si. They leave out additions across a Si–O bond, by a rule made after the first results. On quartz, the one crystal, r²SCAN+rVV10's error was 5%. None of those adsorbates had Zr. In 76 adsorptions of molecules on silicon and, less often, its oxide and nitride, mostly weak ones, the mean differences from our values corrected to CCSD(T) were 8% (0.05 eV) for r²SCAN+rVV10, 10% for rev-vdW-DF2, 12% for ωB97M-V, 15% for RPBE-D3 and 17% for HSE06-D3. In 70 random cases, two searches that were at least as thorough as this one differed by over 0.05 eV in five (by up to 1.2 eV, or about 50%), and in a sixth only one of them found a minimum with the molecule whole. So a lower structure is missed in a few per cent or more. In 25 cases, 1.3 to 2 times the area moved the energy by 0.02 eV on average (1%), and 0.19 at most. In 27 cases on nine crystalline faces, a slab half as thick again moved it by 0.01 eV on average (1%) and 0.08 at most, but on rutile TiO₂(110) the thickness moved it by up to 0.3 eV (12%).", "adsorption_energy_eV": {"r²SCAN+rVV10": -0.87, "rev-vdW-DF2": -0.71, "RPBE-D3": -0.72, "HSE06-D3": -0.84, "ωB97M-V": -0.87}, "agreement": "The 5 functionals agree on the sign. They span 0.16 eV, or 18% of r²SCAN+rVV10's value.", "log10_of_the_desorption_rate_per_s": {"about": "Only an estimate, which takes the binding energy for the barrier. Its prefactor of 1e16 per second is assumed, and could be off by two or three powers of ten. Each 0.1 eV of error in the energy is about another, and r²SCAN+rVV10 mostly binds too strongly, so the true rate is probably higher, and may lie outside the range. A reaction may come first.", "150 °C": {"r²SCAN+rVV10": 6, "range_over_the_functionals": [6, 8]}, "300 °C": {"r²SCAN+rVV10": 8, "range_over_the_functionals": [8, 10]}}, "in_r²SCAN+rVV10": {"geometry": {"about": "A bond here is a distance within 0.4 Å of the sum of two covalent radii, or 0.3 Å with H.", "binding": "No atom of it is within bonding distance of the surface. It accepts 1 hydrogen bond.", "hydrogen_bonds_ang": [{"surface O–H···N": 1.75}], "height_of_its_lowest_C_over_the_outermost_O_ang": 2.12, "its_most_changed_bonds_free_and_adsorbed_ang": {"Zr–N": [[2.061, 2.106], [2.073, 2.063], [2.061, 2.058]], "Zr–C": [[2.536, 2.52], [2.567, 2.553], [2.585, 2.575], [2.561, 2.551]], "C–N": [[1.442, 1.454], [1.456, 1.466], [1.446, 1.451], [1.446, 1.449]]}, "largest_move_in_the_slab_but_for_H_ang": {"O": 0.31}, "shortest_distance_to_its_periodic_images_ang": 5.73}, "parts_of_the_energy_eV": {"straining_the_slab": 0.34, "straining_the_adsorbate": 0.11, "between_its_periodic_images_without_the_slab": -0.01, "joining_the_two_in_those_shapes": -1.32}, "rVV10's_term_within_the_whole_eV": -0.58, "bader_charges_e": {"net_on_the_adsorbate's_atoms": 0.1, "at_its_closest_bonds_before_and_after": {"surface H (which had bonds to 1 O)": [0.64, 0.62], "adsorbate N (which had bonds to 2 C and 1 Zr)": [-1.24, -1.25]}}, "dipole_of_the_free_adsorbate_debye": 0.41, "shift_of_the_vacuum_level_on_adsorption_eV": -0.59, "other_relaxed_structures": [{"binding": "No atom of it is within bonding distance of the surface, and it has no ordinary hydrogen bond.", "energy_from_the_same_zero_eV": -0.77}], "structure": {"about": "In Å, from the slab's nearest atom, with z along the outward normal.", "cell_ang": [[12.878, 0.0, 0.0], [-6.439, 11.153, 0.0], [0.0, 0.0, 33.0]], "adsorbate": ["Zr -0.19 0.96 2.61", "C -2.71 1.26 2.16", "C -2.04 1.91 1.09", "C -1.34 3.02 1.63", "C -1.56 3.03 3.03", "C -2.42 1.95 3.35", "H -3.33 0.38 2.07", "H -2.04 1.59 0.06", "H -0.72 3.71 1.08", "H -1.16 3.75 3.73", "H -2.77 1.69 4.34", "C 0.69 -1.72 1.97", "N -0.36 -0.82 1.50", "C -1.45 -1.60 0.92", "H 0.28 -2.50 2.64", "H 1.20 -2.22 1.14", "H 1.46 -1.18 2.54", "H -1.93 -2.25 1.66", "H -1.07 -2.26 0.12", "H -2.19 -0.95 0.47", "C 1.24 0.66 5.42", "N 0.15 0.32 4.54", "C -0.85 -0.47 5.22", "H 0.91 1.25 6.29", "H 1.73 -0.24 5.82", "H 2.00 1.25 4.89", "H -0.43 -1.41 5.61", "H -1.31 0.06 6.07", "H -1.66 -0.75 4.53", "C 2.57 1.15 1.15", "N 1.61 1.78 2.04", "C 1.98 3.16 2.30", "H 3.59 1.19 1.58", "H 2.61 1.65 0.18", "H 2.33 0.10 0.98", "H 2.99 3.22 2.74", "H 1.99 3.76 1.38", "H 1.29 3.63 3.00"], "nearest_atoms_of_the_slab": ["H 0.00 0.00 0.00", "H 2.55 3.51 -1.16", "O -3.38 -0.13 -1.36", "H -3.77 -1.02 -1.29", "H 1.18 -2.62 -1.27", "O 3.51 3.69 -1.14", "O 0.11 0.42 -0.91", "O 1.60 -1.75 -1.43", "O -1.06 5.22 -1.07", "H 0.26 2.20 -1.11", "H -0.17 -4.50 -1.12", "O -2.62 2.00 -2.58", "H 4.74 0.64 -1.21", "O -1.69 -2.70 -2.56", "H 3.51 -1.36 -1.11", "O 0.62 3.09 -1.34", "H -2.01 5.03 -1.07", "Si -3.93 1.17 -2.11", "O -3.89 -2.79 -1.08", "O 5.15 1.52 -1.38", "O 0.78 -4.32 -1.09", "O -4.81 2.16 -1.14", "O 2.09 0.42 -2.64", "Si 4.43 2.77 -2.13", "O -2.14 -4.86 -1.37", "Si -2.91 -3.63 -2.09", "O 4.46 -1.15 -1.08", "Si -0.15 4.31 -2.08"]}}, "orbital_levels_from_the_vacuum_eV": {"about": "A thin slab's edges differ from a thick crystal's, and may be those of either face. An empty level within 1.2 eV of the vacuum is left out.", "r²SCAN+rVV10": {"clean_slab_over_the_whole_zone": {"highest_filled": -8.37, "lowest_empty": -1.91}, "free_adsorbate": {"highest_filled": -4.51}, "with_the_adsorbate_on_the_mesh": {"highest_filled": -4.76, "lowest_empty": -1.32, "shares_of_those_on_the_adsorbate": [0.99, 0.05]}}, "HSE06": {"clean_slab_over_the_whole_zone": {"highest_filled": -9.29, "lowest_empty": -1.64}, "free_adsorbate": {"highest_filled": -5.11}, "with_the_adsorbate_on_the_mesh": {"highest_filled": -5.34, "shares_of_those_on_the_adsorbate": [0.99]}}}, "runs_below": "They are those on the slab with its adsorbate, and any that ran out of memory. The references' had like inputs, and are left out with their warnings. The first steps were stopped after six on purpose, which the DFT code can call a failure.", "run_times": ["run in the DFT code that needed more memory, 4 runs: 65 to 168 s each on 8 vCPUs (AMD EPYC).", "relaxations with a learned potential, and not DFT (185 atoms): 72 s on one shared H100.", "search for poses with the learned potential PET-MAD-S 1.6.0 and D3, 2 runs (185 atoms): 2,228 to 2,241 s each on 16 vCPUs (AMD EPYC, Intel Xeon).", "r²SCAN+rVV10 first steps from several poses in the DFT code, 4 runs (185 atoms): 377 to 672 s each on 8 vCPUs (AMD EPYC, Intel Xeon).", "r²SCAN+rVV10 relaxation, 5 runs (185 atoms): 377 to 938 s each on 8 vCPUs (AMD EPYC).", "r²SCAN+rVV10 single point, 3 runs (185 atoms): 127 to 214 s each on 16 vCPUs (AMD EPYC).", "rev-vdW-DF2 and RPBE single points (185 atoms): 71 s on 8 vCPUs (AMD EPYC).", "HSE06 single point (185 atoms): 16 s on one H200.", "ωB97M-V single point (185 atoms): 49 s on one H200."]}